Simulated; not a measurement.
{"formula": "Ca4Bi2O", "space_group": "I4/mmm", "property": "point defect", "of": {"defect": "interstitial H"}, "method": {"name": "HSE06 supercell at one k-point, with the atoms held where r²SCAN+rVV10 left them after a search in PBEsol, and corrected for its size", "program": "VASP 6.6.1, with our DFT code for the band gap and the permittivities, and pydefect 0.10.1 for the correction", "known_error": "Hydrogen's levels were 0.09 eV from measured ones on average in eight semiconductors."}, "notes": ["Charges from +1 to −1 were calculated, in a supercell of 49 atoms whose images lie 10.5 Å apart. There, at one mean-value k-point, away from Γ, VASP relaxed eleven defect structures with PBEsol, and then, with r²SCAN+rVV10, the best at each charge that the defect held. A relaxation stops, often at its first step in the second functional, once it is predicted to gain under 4 meV more in the first or 8 meV in the second, and that gain is counted. One that runs out of steps may have up to 50 meV left. The size correction (after Kumagai and Oba) uses a static permittivity of 18 to 44 by axis.", "Only its likeliest places were calculated, so a lower one may have been missed. Only the nearest neighbours are listed, so longer bonds may be left out.", "The remaining notes are on the crystal's structure and ground state.", "Without spin–orbit coupling, the gap in r²SCAN+rVV10 of a compound of Pb, Bi or Po can be far wider than the real one, as it is in PbTe and Bi₂Te₃.", "With spin–orbit coupling a gap in r²SCAN+rVV10 is usually too narrow, so it needn't be nearer the real one than the gap without."], "structure": {"cell": {"a": 4.715, "c": 16.432}, "sites": [["Ca", "4c", 0, 0.5, 0], ["Ca", "4e", 0, 0, 0.1632], ["Bi", "4e", 0, 0, 0.3594], ["O", "2a", 0, 0, 0]], "relaxed_in": "r²SCAN+rVV10", "starting_structure": "a calculated one from the Materials Project"}, "values": {"host_band_gap_eV": 1.43, "stable_charges": [1, -1], "transition_levels": [{"charges": "+1/-1", "above_valence_band_eV": 0.33, "below_conduction_band_eV": 1.09}]}, "ground_state": {"method": "r²SCAN+rVV10", "program": "our DFT code", "energy_above_hull_meV_per_atom": 0, "magnetic_order": "none"}, "notes_on_the_results": {"notes": ["VASP then ran HSE06 on four of the defect's structures and on the perfect cell, with the atoms held. Those are the states that were stable in r²SCAN or might become so, and the hybrid hasn't tested any other charge. The valence-band top is the perfect cell's highest level, moved by r²SCAN's step from its k-point to the true top, and the gap of 1.4 eV is HSE06's by our DFT code. These values leave out spin–orbit coupling, which narrows the ground state's gap by 0.52 eV.", "As the Fermi level rises through the gap, the defect's charge goes from +1 to −1. (+1/−1) lies 0.33 eV above the valence-band top and 1.09 eV below the conduction-band bottom. It takes more than one electron at once (negative U), and there the charge 0 lies 0.32 eV higher by a hydrogen-like estimate.", "Counting from the valence-band top, the study from r²SCAN+rVV10's energies, in the same gap, has (+1/−1) at 0.29 eV.", "At a charge of +1, it has 1 Bi at 1.86 Å. At a charge of −1, it has 4 Ca at 2.40 Å."]}, "run_times": {"this_property": ["Our DFT code, r²SCAN single point, 2 runs (7 atoms): 5 s (75 k-points) and 6 s (243 k-points) on 4 vCPUs (AMD EPYC).", "Our DFT code, r²SCAN single point with band energies, 4 runs (7 atoms): from 5 s (75 k-points, bands at 12 k-points) to 8 s (75 k-points, bands at 39 k-points) on 4 vCPUs (AMD EPYC), summing to 25 s.", "Our DFT code, HSE06 single point with band energies (7 atoms, 147 k-points, bands at 3 k-points): 61 s on 16 vCPUs (AMD EPYC).", "Our DFT code, r²SCAN DFPT Γ-point phonons, permittivity and Born charges with their ground state (7 atoms, 147 k-points, 1,176-point k-mesh for the density and further k-points of its own for the field's response): 82 s on 16 vCPUs (AMD EPYC).", "Our DFT code, r²SCAN DFPT Γ-point phonons with their ground state (7 atoms, 512 k-points): 41 s on 16 vCPUs (AMD EPYC).", "pydefect, finite-size charge corrections, 16 runs: 2 to 4 s each on 4 vCPUs, summing to 42 s.", "Its runs, timed or not, include those on the perfect crystal, and the semilocal search for the defect's structures."]}}